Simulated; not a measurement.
{"material": "amorphous Hf₆₁Ti₃₉ oxide", "family": "amorphous high-κ oxides", "design": {"base": "Hf", "second": "Ti", "second_percent": 39, "third": null, "third_percent": 0, "fourth": null, "fourth_percent": 0, "nitrogen": 0}, "nominal_atomic_percent": {"Hf": 20.33, "O": 66.67, "Ti": 13.0}, "method": "One cell of this glass, which learned potentials quenched from the melt and DFT then relaxed. One cell's values scatter about the glass's. Springs kept the hot anions from pairing. So fast a quench leaves more disorder than a real glass has, and the composition may really crystallise or unmix. VASP then calculated the cells in r²SCAN+rVV10 at one k-point, without spin. A cell counts as relaxed if no force is over 0.15 eV/Å. A learned potential proposes how the ions follow a strain or a field, and directions in which it slides are pinned. That can leave one cell's modulus a fifth too high. The moduli are Voigt's averages, an upper bound. Neighbours are counted within 1.32 times the cation's usual distance to its three nearest anions, and their means are over the cations. The mean bond length averages each kind of bond's median. The formation energy is from the elements' crystals and molecules, whose runs had their own cutoff and k-meshes, with no correction. The electrons' responses are plain r²SCAN's. The spectrum is of independent electrons on a finer mesh, with the empty bands raised by HSE06's shift. Tauc's line is fitted where α is 30,000 to 200,000 per cm, and no gap is given where it ends well below the cells' lowest transitions. The index is at 633 nm, from ε∞ in a finite field, with that spectrum's dispersion.", "check_against_measurements": {"summary": "Against measurements on dense films and bulk glasses of oxides and oxynitrides, this method's mean error, and its root-mean-square error in a change, were: density 1% low and 5% (45 cases); Young's modulus 18% low and 21% (29 cases); index 1% high and 3% (34 cases); dielectric constant κ 3% low and 37% (76 cases); Tauc gap 13% low and 23% (31 cases, and 1 with no value). Over amorphous materials of all sorts, they were 1% high and 2% for 50 bond lengths, and 1% high and 13% for 53 coordination numbers. No formation energy or thermal conductivity was compared.", "properties": {"density": {"bar": "met", "least_change_taken_as_resolved": "12%"}, "Young's modulus": {"bar": "missed, with an error in a change of 21% (23% among films), against a bar of 11% and 64% for predicting no change", "least_change_taken_as_resolved": "26%"}, "refractive index": {"bar": "missed, with an error in a change of 4.1% among films, against a bar of 3.5% and 19% for predicting no change", "least_change_taken_as_resolved": "7%"}, "dielectric constant κ": {"bar": "missed, with an error in a change of 37% (45% among films), against a bar of 15% and 90% for predicting no change", "least_change_taken_as_resolved": "57%"}, "Tauc gap": {"bar": "missed, with an error in a change of 23%, against a bar of 9% and 39% for predicting no change", "least_change_taken_as_resolved": "26%"}, "mean bond length": {"bar": "missed, with an error in a change of 2.7% among films, against a bar of 2% and 22% for predicting no change", "least_change_taken_as_resolved": "4%"}, "mean coordination number": {"bar": "missed, with an error in a change of 13% (15% among films), against a bar of 10% and 69% for predicting no change", "least_change_taken_as_resolved": "17%"}}}, "atoms_in_the_cell": {"Hf": 20, "O": 66, "Ti": 13}, "density_g_per_cm3": 7.502, "youngs_modulus_gpa": 152.47, "mean_coordination": 6.091, "mean_bond_length_angstrom": 2.045, "formation_energy_ev_per_atom": -3.583, "bulk_modulus_gpa": 136.664, "shear_modulus_gpa": 58.015, "failures": [], "structure_from_the_learned_potential": {"cubic_cell_side_angstrom": 10.53, "positions_angstrom": {"Hf": [[5.244, 0.699, 6.126], [10.377, 2.744, 10.231], [6.861, 1.859, 9.079], [8.769, 0.01, 0.693], [4.532, 5.941, 1.498], [2.162, 9.775, 4.629], [8.057, 2.814, 5.561], [1.824, 0.232, 0.674], [1.16, 7.633, 2.235], [8.866, 4.897, 2.36], [9.864, 0.897, 7.473], [7.674, 5.565, 7.525], [7.226, 8.789, 7.077], [7.024, 7.758, 0.306], [6.043, 4.791, 4.057], [6.822, 1.678, 2.62], [9.384, 7.097, 4.675], [3.72, 2.776, 10.069], [1.893, 5.722, 10.176], [6.219, 8.91, 3.371]], "O": [[6.41, 4.893, 1.977], [7.114, 7.371, 8.608], [6.706, 4.319, 5.998], [9.909, 1.972, 5.553], [5.703, 6.805, 4.744], [7.412, 9.196, 1.656], [3.204, 6.106, 5.943], [8.203, 6.138, 0.652], [4.307, 3.857, 5.306], [3.909, 8.677, 4.169], [3.597, 0.806, 4.805], [9.424, 6.151, 8.562], [8.525, 3.493, 0.823], [10.013, 6.539, 2.76], [3.374, 4.536, 0.451], [0.037, 2.91, 8.172], [7.611, 3.998, 8.893], [10.517, 1.126, 0.966], [7.974, 5.81, 3.945], [2.764, 6.881, 1.181], [8.074, 7.125, 6.242], [0.364, 6.378, 6.003], [2.491, 8.509, 6.299], [1.828, 2.118, 10.129], [0.479, 4.5, 0.309], [5.624, 7.563, 1.984], [1.361, 5.353, 8.159], [3.507, 3.646, 8.308], [8.706, 8.862, 10.002], [6.619, 1.526, 4.903], [8.864, 1.256, 9.484], [7.088, 1.147, 0.661], [6.295, 10.46, 8.001], [0.799, 0.663, 3.793], [2.42, 3.033, 3.504], [1.335, 3.837, 5.596], [0.824, 8.15, 8.137], [5.5, 0.182, 2.937], [8.021, 1.834, 7.289], [5.528, 2.305, 7.393], [3.31, 1.351, 1.452], [3.173, 6.835, 8.839], [10.261, 3.606, 3.209], [5.164, 2.858, 2.957], [8.39, 8.817, 4.12], [2.146, 9.475, 2.29], [5.301, 8.573, 9.931], [1.114, 0.122, 6.424], [0.489, 8.552, 4.218], [5.761, 3.263, 10.34], [5.715, 6.041, 10.312], [8.622, 0.719, 2.833], [1.827, 6.129, 3.574], [6.091, 9.455, 5.468], [4.884, 1.075, 9.749], [9.108, 4.49, 6.403], [3.662, 0.034, 7.444], [5.001, 8.174, 7.312], [10.145, 9.263, 1.838], [5.539, 5.538, 7.722], [4.173, 5.271, 3.307], [7.687, 3.369, 3.554], [8.942, 9.701, 7.132], [0.596, 0.099, 8.934], [2.824, 9.769, 9.727], [0.541, 7.265, 0.176]], "Ti": [[1.755, 6.865, 7.011], [9.958, 7.646, 9.295], [4.592, 10.022, 9.007], [4.351, 7.624, 5.59], [3.774, 1.787, 3.158], [2.686, 4.873, 4.414], [0.285, 4.34, 7.028], [0.66, 2.554, 4.23], [7.094, 4.53, 0.107], [4.952, 6.983, 8.756], [4.775, 3.955, 7.027], [9.794, 9.966, 3.441], [1.868, 9.818, 7.883]]}}, "structure_relaxed_by_dft": {"cubic_cell_side_angstrom": 10.512, "positions_angstrom": {"Hf": [[5.25, 0.702, 6.08], [10.285, 2.763, 10.29], [6.854, 1.871, 9.063], [8.699, 0.027, 0.752], [4.435, 5.935, 1.45], [2.184, 9.743, 4.563], [8.091, 2.823, 5.604], [1.756, 0.237, 0.584], [1.105, 7.671, 2.171], [8.895, 4.893, 2.37], [9.864, 0.806, 7.577], [7.719, 5.559, 7.591], [7.201, 8.723, 7.096], [7.0, 7.728, 0.34], [6.062, 4.82, 4.073], [6.828, 1.736, 2.655], [9.339, 7.12, 4.656], [3.663, 2.785, 10.037], [1.747, 5.825, 10.095], [6.141, 8.892, 3.365]], "O": [[6.35, 4.806, 1.964], [7.029, 7.336, 8.61], [6.787, 4.344, 6.01], [10.009, 2.095, 5.675], [5.699, 6.831, 4.703], [7.353, 9.184, 1.72], [3.216, 6.096, 5.865], [8.143, 6.087, 0.704], [4.379, 3.878, 5.285], [3.94, 8.68, 4.093], [3.575, 0.801, 4.789], [9.387, 6.515, 8.568], [8.479, 3.438, 0.916], [9.991, 6.564, 2.747], [3.265, 4.584, 0.331], [0.083, 2.727, 8.242], [7.714, 3.974, 8.94], [10.462, 1.149, 1.015], [7.953, 5.836, 3.903], [2.706, 6.91, 1.127], [8.019, 7.075, 6.224], [0.367, 6.415, 5.861], [2.525, 8.495, 6.205], [1.759, 2.111, 10.115], [0.381, 4.573, 0.314], [5.586, 7.509, 1.983], [1.233, 5.26, 8.083], [3.452, 3.512, 8.197], [8.561, 8.909, 10.05], [6.665, 1.53, 4.893], [8.844, 1.248, 9.513], [7.026, 1.178, 0.691], [6.314, 10.424, 7.982], [0.772, 0.666, 3.856], [2.454, 3.003, 3.441], [1.46, 3.811, 5.545], [1.009, 8.092, 8.029], [5.459, 0.23, 2.946], [8.049, 1.715, 7.269], [5.595, 2.297, 7.348], [3.301, 1.347, 1.357], [3.156, 6.709, 8.756], [10.278, 3.611, 3.232], [5.132, 2.85, 2.933], [8.361, 8.862, 4.189], [2.103, 9.517, 2.29], [5.269, 8.537, 9.923], [1.09, 0.127, 6.511], [0.479, 8.557, 4.197], [5.698, 3.311, 10.226], [5.687, 6.024, 10.314], [8.597, 0.751, 2.867], [1.838, 6.104, 3.482], [6.069, 9.438, 5.471], [4.889, 1.118, 9.686], [9.183, 4.471, 6.542], [3.712, 10.497, 7.392], [5.011, 8.109, 7.286], [10.063, 9.265, 1.861], [5.565, 5.462, 7.759], [4.205, 5.272, 3.277], [7.699, 3.404, 3.604], [9.023, 9.457, 7.429], [0.537, 10.355, 9.073], [2.863, 9.783, 9.662], [0.524, 7.465, 0.1]], "Ti": [[1.731, 6.761, 6.905], [9.965, 8.041, 9.121], [4.633, 10.016, 9.001], [4.338, 7.637, 5.562], [3.81, 1.706, 3.071], [2.707, 4.858, 4.323], [0.363, 4.047, 7.003], [0.732, 2.548, 4.217], [7.044, 4.511, 0.195], [4.936, 6.925, 8.741], [4.783, 3.922, 7.022], [9.759, 9.971, 3.472], [1.95, 9.744, 7.838]]}}, "run_times": ["melt and quench on the learned potential PET-MAD-S 1.6, 4 runs (99 to 102 atoms): 3,367 to 4,550 s each on 4 vCPUs (Intel Xeon).", "r²SCAN+rVV10 relaxation in VASP, 6 runs (99 to 102 atoms): 346 to 3,663 s each on 16 vCPUs (AMD EPYC, Intel Xeon).", "r²SCAN response to a field in VASP, 4 runs (99 to 102 atoms): 944 to 1,798 s each on 16 vCPUs (AMD EPYC, Intel Xeon).", "r²SCAN+rVV10 force constants in VASP, 4 runs (99 to 102 atoms): 706 to 1,982 s each on 16 vCPUs (AMD EPYC, Intel Xeon).", "r²SCAN+rVV10 elastic constants in VASP, 5 runs (99 to 102 atoms): 1,072 to 2,929 s each on 16 vCPUs (AMD EPYC, Intel Xeon).", "HSE06 levels in VASP, 4 runs (99 to 102 atoms): 196 to 317 s each on 16 vCPUs (AMD EPYC, Intel Xeon).", "r²SCAN optical spectrum in VASP, 4 runs (99 to 102 atoms): 543 to 970 s each on 16 vCPUs (AMD EPYC, Intel Xeon).", "melt and quench on the learned potential PET-MAD-S 1.6 (with VASP's single points, to correct its pressure), 2 runs (99 atoms): 9,377 to 10,310 s each on 4 vCPUs (AMD EPYC).", "r²SCAN+rVV10 elastic constants in VASP, with no result: 1,361 s on 16 vCPUs (AMD EPYC)."]}